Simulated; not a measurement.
{"formula": "Ca4O(PO4)2", "space_group": "P2_1", "property": "infrared spectrum", "method": {"name": "r²SCAN, from the harmonic vibrations at Γ and the Born charges", "program": "dft", "known_error": "In our tests of r²SCAN on 200 measured infrared and Raman lines of 41 crystals, half of the frequencies were within 1.6% and nine in ten within 7%, soft ones worst, but no intensity was compared with a measurement."}, "notes": ["By symmetry, the optical modes are 89A + 88B, seen in both Raman and infrared spectra.", "Only a few kinds of bond are examined in naming a mode's motion, so it may also stretch others.", "The lines are at their harmonic, transverse frequencies. Stability away from Γ wasn't calculated. Intensities are areas, averaged over directions and for a mole of the formula as it's written. A relative one has the largest as 100. Brackets give the direction of the field that is absorbed. Only the main shares of the kinetic energy are given.", "The remaining notes are on the crystal's structure and ground state.", "The gap in r²SCAN is typically 20 to 30% too narrow, by our tests."], "caution": "Some of these results are doubtful; see the notes after them.", "structure": {"cell": {"a": 6.999, "b": 11.944, "c": 9.432, "beta": 90.85}, "sites": [["Ca", "2a", 0.0133, 0, 0.3628], ["Ca", "2a", 0.0324, 0.7748, 0.8935], ["Ca", "2a", 0.2301, 0.2348, 0.4683], ["Ca", "2a", 0.248, 0.5098, 0.0127], ["Ca", "2a", 0.2583, 0.0395, 0.7436], ["Ca", "2a", 0.2708, 0.7312, 0.2526], ["Ca", "2a", 0.4675, 0.2297, 0.1027], ["Ca", "2a", 0.4867, 0.9848, 0.4127], ["P", "2a", 0.2319, 0.3229, 0.7852], ["P", "2a", 0.239, 0.008, 0.0895], ["P", "2a", 0.2368, 0.4726, 0.3198], ["P", "2a", 0.2904, 0.7571, 0.6248], ["O", "2a", 0.0425, 0.2985, 0.7064], ["O", "2a", 0.0797, 0.5491, 0.2612], ["O", "2a", 0.0825, 0.958, 0.9929], ["O", "2a", 0.096, 0.6955, 0.6263], ["O", "2a", 0.1653, 0.1172, 0.1596], ["O", "2a", 0.2089, 0.4347, 0.4745], ["O", "2a", 0.2288, 0.2952, 0.9446], ["O", "2a", 0.2309, 0.0592, 0.5099], ["O", "2a", 0.2476, 0.3655, 0.227], ["O", "2a", 0.2645, 0.6932, 0.0156], ["O", "2a", 0.2705, 0.4509, 0.774], ["O", "2a", 0.2901, 0.9293, 0.2137], ["O", "2a", 0.2891, 0.8419, 0.75], ["O", "2a", 0.3276, 0.8143, 0.4835], ["O", "2a", 0.3851, 0.2528, 0.7113], ["O", "2a", 0.4137, 0.0373, -0.0014], ["O", "2a", 0.4218, 0.5406, 0.314], ["O", "2a", 0.4585, 0.6748, 0.6578]], "relaxed_in": "r²SCAN", "starting_structure": "a measured one from the Crystallography Open Database"}, "values": {"infrared_active_lines": 177, "strongest_line_cm-1": 1001, "its_intensity_km_per_mol": 635, "total_intensity_km_per_mol": 9410, "highest_polar_longitudinal_frequency_cm-1": 1138, "lines": [{"frequency_cm-1": 60, "symmetry": "B (⊥ b)", "relative_intensity": 6, "raman_active": true, "kinetic_energy": "O 60%, Ca 36%"}, {"frequency_cm-1": 67, "symmetry": "A (∥ b)", "relative_intensity": 1, "raman_active": true, "kinetic_energy": "O 49%, Ca 40%"}, {"frequency_cm-1": 74, "symmetry": "A (∥ b)", "relative_intensity": 1, "raman_active": true, "kinetic_energy": "O 50%, Ca 37%"}, {"frequency_cm-1": 78, "symmetry": "A (∥ b)", "relative_intensity": 0, "raman_active": true, "kinetic_energy": "Ca 57%, O 36%"}, {"frequency_cm-1": 80, "symmetry": "B (⊥ b)", "relative_intensity": 1, "raman_active": true, "kinetic_energy": "O 54%, Ca 41%"}, {"frequency_cm-1": 82, "symmetry": "A (∥ b)", "relative_intensity": 0, "raman_active": true, "kinetic_energy": "O 52%, Ca 35%"}, {"frequency_cm-1": 86, "symmetry": "B (⊥ b)", "relative_intensity": 0, "raman_active": true, "kinetic_energy": "O 61%, Ca 27%"}, {"frequency_cm-1": 92, "symmetry": "A (∥ b)", "relative_intensity": 0, "raman_active": true, "kinetic_energy": "Ca 54%, O 37%"}, {"frequency_cm-1": 93, "symmetry": "B (⊥ b)", "relative_intensity": 3, "raman_active": true, "kinetic_energy": "Ca 54%, O 42%"}, {"frequency_cm-1": 97, "symmetry": "A (∥ b)", "relative_intensity": 0, "raman_active": true, "kinetic_energy": "O 48%, Ca 40%"}, {"frequency_cm-1": 101, "symmetry": "B (⊥ b)", "relative_intensity": 3, "raman_active": true, "kinetic_energy": "Ca 63%, O 31%"}, {"frequency_cm-1": 104, "symmetry": "B (⊥ b)", "relative_intensity": 2, "raman_active": true, "kinetic_energy": "O 48%, Ca 39%"}, {"frequency_cm-1": 105, "symmetry": "A (∥ b)", "relative_intensity": 0, "raman_active": true, "kinetic_energy": "Ca 47%, O 43%"}, {"frequency_cm-1": 110, "symmetry": "A (∥ b)", "relative_intensity": 1, "raman_active": true, "kinetic_energy": "O 48%, Ca 46%"}, {"frequency_cm-1": 114, "symmetry": "A (∥ b)", "relative_intensity": 2, "raman_active": true, "kinetic_energy": "O 45%, Ca 44%"}, {"frequency_cm-1": 118, "symmetry": "B (⊥ b)", "relative_intensity": 2, "raman_active": true, "kinetic_energy": "O 47%, Ca 37%, P 16%"}, {"frequency_cm-1": 121, "symmetry": "A (∥ b)", "relative_intensity": 0, "raman_active": true, "kinetic_energy": "O 47%, Ca 38%"}, {"frequency_cm-1": 125, "symmetry": "A (∥ b)", "relative_intensity": 2, "raman_active": true, "kinetic_energy": "O 57%, Ca 31%"}, {"frequency_cm-1": 126, "symmetry": "B (⊥ b)", "relative_intensity": 0, "raman_active": true, "kinetic_energy": "O 55%, Ca 33%"}, {"frequency_cm-1": 131, "symmetry": "B (⊥ b)", "relative_intensity": 2, "raman_active": true, "kinetic_energy": "Ca 48%, O 46%"}, {"frequency_cm-1": 134, "symmetry": "A (∥ b)", "relative_intensity": 0, "raman_active": true, "kinetic_energy": "Ca 47%, O 46%"}, {"frequency_cm-1": 136, "symmetry": "B (⊥ b)", "relative_intensity": 5, "raman_active": true, "kinetic_energy": "O 52%, Ca 39%"}, {"frequency_cm-1": 139, "symmetry": "B (⊥ b)", "relative_intensity": 2, "raman_active": true, "kinetic_energy": "Ca 51%, O 40%"}, {"frequency_cm-1": 142, "symmetry": "A (∥ b)", "relative_intensity": 9, "raman_active": true, "kinetic_energy": "Ca 47%, O 46%"}, {"frequency_cm-1": 146, "symmetry": "B (⊥ b)", "relative_intensity": 4, "raman_active": true, "kinetic_energy": "Ca 53%, O 39%"}, {"frequency_cm-1": 146, "symmetry": "A (∥ b)", "relative_intensity": 4, "raman_active": true, "kinetic_energy": "O 53%, Ca 41%"}, {"frequency_cm-1": 149, "symmetry": "B (⊥ b)", "relative_intensity": 11, "raman_active": true, "kinetic_energy": "O 61%, Ca 30%"}, {"frequency_cm-1": 152, "symmetry": "A (∥ b)", "relative_intensity": 0, "raman_active": true, "kinetic_energy": "O 46%, Ca 42%"}, {"frequency_cm-1": 155, "symmetry": "B (⊥ b)", "relative_intensity": 2, "raman_active": true, "kinetic_energy": "O 46%, Ca 40%"}, {"frequency_cm-1": 158, "symmetry": "B (⊥ b)", "relative_intensity": 3, "raman_active": true, "kinetic_energy": "O 50%, Ca 44%"}, {"frequency_cm-1": 161, "symmetry": "A (∥ b)", "relative_intensity": 0, "raman_active": true, "kinetic_energy": "O 48%, Ca 45%"}, {"frequency_cm-1": 163, "symmetry": "A (∥ b)", "relative_intensity": 0, "raman_active": true, "kinetic_energy": "O 72%, Ca 23%", "motion": "turns PO₄ groups"}, {"frequency_cm-1": 165, "symmetry": "B (⊥ b)", "relative_intensity": 2, "raman_active": true, "kinetic_energy": "O 49%, Ca 44%"}, {"frequency_cm-1": 165, "symmetry": "A (∥ b)", "relative_intensity": 4, "raman_active": true, "kinetic_energy": "O 48%, Ca 47%"}, {"frequency_cm-1": 167, "symmetry": "B (⊥ b)", "relative_intensity": 0, "raman_active": true, "kinetic_energy": "O 50%, Ca 34%, P 15%"}, {"frequency_cm-1": 170, "symmetry": "A (∥ b)", "relative_intensity": 2, "raman_active": true, "kinetic_energy": "Ca 48%, O 45%"}, {"frequency_cm-1": 171, "symmetry": "B (⊥ b)", "relative_intensity": 5, "raman_active": true, "kinetic_energy": "O 64%, Ca 29%"}, {"frequency_cm-1": 171, "symmetry": "A (∥ b)", "relative_intensity": 3, "raman_active": true, "kinetic_energy": "O 50%, Ca 48%"}, {"frequency_cm-1": 175, "symmetry": "B (⊥ b)", "relative_intensity": 5, "raman_active": true, "kinetic_energy": "Ca 55%, O 35%"}, {"frequency_cm-1": 177, "symmetry": "A (∥ b)", "relative_intensity": 4, "raman_active": true, "kinetic_energy": "Ca 49%, O 41%"}, {"frequency_cm-1": 180, "symmetry": "A (∥ b)", "relative_intensity": 1, "raman_active": true, "kinetic_energy": "Ca 49%, O 39%"}, {"frequency_cm-1": 182, "symmetry": "B (⊥ b)", "relative_intensity": 5, "raman_active": true, "kinetic_energy": "O 56%, Ca 37%"}, {"frequency_cm-1": 186, "symmetry": "A (∥ b)", "relative_intensity": 0, "raman_active": true, "kinetic_energy": "O 59%, Ca 29%"}, {"frequency_cm-1": 189, "symmetry": "B (⊥ b)", "relative_intensity": 0, "raman_active": true, "kinetic_energy": "O 53%, Ca 37%"}, {"frequency_cm-1": 192, "symmetry": "A (∥ b)", "relative_intensity": 5, "raman_active": true, "kinetic_energy": "Ca 51%, O 40%"}, {"frequency_cm-1": 194, "symmetry": "B (⊥ b)", "relative_intensity": 8, "raman_active": true, "kinetic_energy": "Ca 51%, O 42%"}, {"frequency_cm-1": 195, "symmetry": "B (⊥ b)", "relative_intensity": 2, "raman_active": true, "kinetic_energy": "Ca 46%, O 45%"}, {"frequency_cm-1": 198, "symmetry": "B (⊥ b)", "relative_intensity": 3, "raman_active": true, "kinetic_energy": "Ca 46%, O 44%"}, {"frequency_cm-1": 199, "symmetry": "A (∥ b)", "relative_intensity": 0, "raman_active": true, "kinetic_energy": "O 63%, Ca 25%"}, {"frequency_cm-1": 200, "symmetry": "A (∥ b)", "relative_intensity": 0, "raman_active": true, "kinetic_energy": "Ca 49%, O 43%"}, {"frequency_cm-1": 202, "symmetry": "A (∥ b)", "relative_intensity": 7, "raman_active": true, "kinetic_energy": "O 51%, Ca 40%"}, {"frequency_cm-1": 205, "symmetry": "B (⊥ b)", "relative_intensity": 10, "raman_active": true, "kinetic_energy": "O 51%, Ca 38%"}, {"frequency_cm-1": 205, "symmetry": "A (∥ b)", "relative_intensity": 0, "raman_active": true, "kinetic_energy": "Ca 46%, O 43%"}, {"frequency_cm-1": 205, "symmetry": "B (⊥ b)", "relative_intensity": 2, "raman_active": true, "kinetic_energy": "O 52%, Ca 36%"}, {"frequency_cm-1": 206, "symmetry": "B (⊥ b)", "relative_intensity": 3, "raman_active": true, "kinetic_energy": "Ca 57%, O 38%"}, {"frequency_cm-1": 212, "symmetry": "B (⊥ b)", "relative_intensity": 4, "raman_active": true, "kinetic_energy": "Ca 52%, O 39%"}, {"frequency_cm-1": 212, "symmetry": "A (∥ b)", "relative_intensity": 4, "raman_active": true, "kinetic_energy": "O 47%, Ca 45%"}, {"frequency_cm-1": 212, "symmetry": "B (⊥ b)", "relative_intensity": 3, "raman_active": true, "kinetic_energy": "O 50%, Ca 39%"}, {"frequency_cm-1": 216, "symmetry": "B (⊥ b)", "relative_intensity": 6, "raman_active": true, "kinetic_energy": "Ca 47%, O 45%"}, {"frequency_cm-1": 218, "symmetry": "A (∥ b)", "relative_intensity": 3, "raman_active": true, "kinetic_energy": "O 48%, Ca 40%"}, {"frequency_cm-1": 223, "symmetry": "B (⊥ b)", "relative_intensity": 0, "raman_active": true, "kinetic_energy": "O 73%, Ca 24%", "motion": "turns PO₄ groups"}, {"frequency_cm-1": 224, "symmetry": "A (∥ b)", "relative_intensity": 2, "raman_active": true, "kinetic_energy": "O 51%, Ca 44%"}, {"frequency_cm-1": 226, "symmetry": "A (∥ b)", "relative_intensity": 8, "raman_active": true, "kinetic_energy": "Ca 54%, O 40%"}, {"frequency_cm-1": 226, "symmetry": "A (∥ b)", "relative_intensity": 0, "raman_active": true, "kinetic_energy": "O 57%, Ca 39%"}, {"frequency_cm-1": 228, "symmetry": "B (⊥ b)", "relative_intensity": 3, "raman_active": true, "kinetic_energy": "Ca 59%, O 35%"}, {"frequency_cm-1": 230, "symmetry": "A (∥ b)", "relative_intensity": 3, "raman_active": true, "kinetic_energy": "Ca 63%, O 29%"}, {"frequency_cm-1": 234, "symmetry": "B (⊥ b)", "relative_intensity": 34, "raman_active": true, "kinetic_energy": "Ca 57%, O 37%"}, {"frequency_cm-1": 238, "symmetry": "B (⊥ b)", "relative_intensity": 2, "raman_active": true, "kinetic_energy": "Ca 55%, O 42%"}, {"frequency_cm-1": 241, "symmetry": "A (∥ b)", "relative_intensity": 5, "raman_active": true, "kinetic_energy": "Ca 47%, O 44%"}, {"frequency_cm-1": 245, "symmetry": "A (∥ b)", "relative_intensity": 11, "raman_active": true, "kinetic_energy": "Ca 49%, O 42%"}, {"frequency_cm-1": 245, "symmetry": "B (⊥ b)", "relative_intensity": 5, "raman_active": true, "kinetic_energy": "Ca 51%, O 39%"}, {"frequency_cm-1": 247, "symmetry": "A (∥ b)", "relative_intensity": 6, "raman_active": true, "kinetic_energy": "Ca 66%, O 28%"}, {"frequency_cm-1": 253, "symmetry": "A (∥ b)", "relative_intensity": 0, "raman_active": true, "kinetic_energy": "Ca 48%, O 43%"}, {"frequency_cm-1": 253, "symmetry": "B (⊥ b)", "relative_intensity": 2, "raman_active": true, "kinetic_energy": "O 50%, Ca 45%"}, {"frequency_cm-1": 256, "symmetry": "B (⊥ b)", "relative_intensity": 19, "raman_active": true, "kinetic_energy": "Ca 53%, O 39%"}, {"frequency_cm-1": 260, "symmetry": "B (⊥ b)", "relative_intensity": 16, "raman_active": true, "kinetic_energy": "Ca 53%, O 39%"}, {"frequency_cm-1": 262, "symmetry": "A (∥ b)", "relative_intensity": 17, "raman_active": true, "kinetic_energy": "O 56%, Ca 38%"}, {"frequency_cm-1": 265, "symmetry": "B (⊥ b)", "relative_intensity": 2, "raman_active": true, "kinetic_energy": "O 49%, Ca 40%"}, {"frequency_cm-1": 266, "symmetry": "A (∥ b)", "relative_intensity": 0, "raman_active": true, "kinetic_energy": "O 51%, Ca 38%"}, {"frequency_cm-1": 266, "symmetry": "A (∥ b)", "relative_intensity": 0, "raman_active": true, "kinetic_energy": "Ca 54%, O 41%"}, {"frequency_cm-1": 267, "symmetry": "B (⊥ b)", "relative_intensity": 14, "raman_active": true, "kinetic_energy": "O 60%, Ca 31%"}, {"frequency_cm-1": 277, "symmetry": "A (∥ b)", "relative_intensity": 0, "raman_active": true, "kinetic_energy": "Ca 55%, O 41%"}, {"frequency_cm-1": 278, "symmetry": "B (⊥ b)", "relative_intensity": 9, "raman_active": true, "kinetic_energy": "Ca 67%, O 28%"}, {"frequency_cm-1": 280, "symmetry": "A (∥ b)", "relative_intensity": 0, "raman_active": true, "kinetic_energy": "Ca 58%, O 37%"}, {"frequency_cm-1": 282, "symmetry": "A (∥ b)", "relative_intensity": 1, "raman_active": true, "kinetic_energy": "Ca 64%, O 31%"}, {"frequency_cm-1": 284, "symmetry": "B (⊥ b)", "relative_intensity": 6, "raman_active": true, "kinetic_energy": "Ca 66%, O 29%"}, {"frequency_cm-1": 286, "symmetry": "B (⊥ b)", "relative_intensity": 6, "raman_active": true, "kinetic_energy": "Ca 63%, O 32%"}, {"frequency_cm-1": 290, "symmetry": "A (∥ b)", "relative_intensity": 3, "raman_active": true, "kinetic_energy": "Ca 74%, O 22%"}, {"frequency_cm-1": 300, "symmetry": "B (⊥ b)", "relative_intensity": 25, "raman_active": true, "kinetic_energy": "Ca 75%, O 22%"}, {"frequency_cm-1": 314, "symmetry": "B (⊥ b)", "relative_intensity": 11, "raman_active": true, "kinetic_energy": "Ca 85%"}, {"frequency_cm-1": 325, "symmetry": "A (∥ b)", "relative_intensity": 2, "raman_active": true, "kinetic_energy": "Ca 80%, O 19%"}, {"frequency_cm-1": 344, "symmetry": "B (⊥ b)", "relative_intensity": 0, "raman_active": true, "kinetic_energy": "Ca 73%, O 23%"}, {"frequency_cm-1": 348, "symmetry": "A (∥ b)", "relative_intensity": 0, "raman_active": true, "kinetic_energy": "Ca 79%, O 18%"}, {"frequency_cm-1": 380, "symmetry": "A (∥ b)", "relative_intensity": 13, "raman_active": true, "kinetic_energy": "O 77%, Ca 23%"}, {"frequency_cm-1": 385, "symmetry": "B (⊥ b)", "relative_intensity": 31, "raman_active": true, "kinetic_energy": "O 83%, Ca 16%"}, {"frequency_cm-1": 389, "symmetry": "B (⊥ b)", "relative_intensity": 26, "raman_active": true, "kinetic_energy": "O 85%"}, {"frequency_cm-1": 389, "symmetry": "A (∥ b)", "relative_intensity": 1, "raman_active": true, "kinetic_energy": "O 86%"}, {"frequency_cm-1": 395, "symmetry": "B (⊥ b)", "relative_intensity": 21, "raman_active": true, "kinetic_energy": "O 87%"}, {"frequency_cm-1": 400, "symmetry": "A (∥ b)", "relative_intensity": 0, "raman_active": true, "kinetic_energy": "O 88%"}, {"frequency_cm-1": 410, "symmetry": "B (⊥ b)", "relative_intensity": 2, "raman_active": true, "kinetic_energy": "O 98%", "motion": "bends PO₄ groups"}, {"frequency_cm-1": 411, "symmetry": "A (∥ b)", "relative_intensity": 0, "raman_active": true, "kinetic_energy": "O 96%", "motion": "bends PO₄ groups"}, {"frequency_cm-1": 413, "symmetry": "A (∥ b)", "relative_intensity": 3, "raman_active": true, "kinetic_energy": "O 95%", "motion": "bends PO₄ groups"}, {"frequency_cm-1": 418, "symmetry": "A (∥ b)", "relative_intensity": 0, "raman_active": true, "kinetic_energy": "O 97%", "motion": "bends PO₄ groups"}, {"frequency_cm-1": 420, "symmetry": "A (∥ b)", "relative_intensity": 10, "raman_active": true, "kinetic_energy": "O 96%", "motion": "bends PO₄ groups"}, {"frequency_cm-1": 423, "symmetry": "B (⊥ b)", "relative_intensity": 3, "raman_active": true, "kinetic_energy": "O 96%", "motion": "bends PO₄ groups"}, {"frequency_cm-1": 426, "symmetry": "B (⊥ b)", "relative_intensity": 6, "raman_active": true, "kinetic_energy": "O 96%", "motion": "bends PO₄ groups"}, {"frequency_cm-1": 433, "symmetry": "B (⊥ b)", "relative_intensity": 7, "raman_active": true, "kinetic_energy": "O 94%", "motion": "bends PO₄ groups"}, {"frequency_cm-1": 439, "symmetry": "B (⊥ b)", "relative_intensity": 13, "raman_active": true, "kinetic_energy": "O 95%", "motion": "bends PO₄ groups"}, {"frequency_cm-1": 443, "symmetry": "A (∥ b)", "relative_intensity": 0, "raman_active": true, "kinetic_energy": "O 90%", "motion": "bends PO₄ groups"}, {"frequency_cm-1": 444, "symmetry": "A (∥ b)", "relative_intensity": 0, "raman_active": true, "kinetic_energy": "O 95%", "motion": "bends PO₄ groups"}, {"frequency_cm-1": 448, "symmetry": "B (⊥ b)", "relative_intensity": 7, "raman_active": true, "kinetic_energy": "O 93%", "motion": "bends PO₄ groups"}, {"frequency_cm-1": 451, "symmetry": "A (∥ b)", "relative_intensity": 9, "raman_active": true, "kinetic_energy": "O 94%", "motion": "bends PO₄ groups"}, {"frequency_cm-1": 456, "symmetry": "B (⊥ b)", "relative_intensity": 5, "raman_active": true, "kinetic_energy": "O 95%", "motion": "bends PO₄ groups"}, {"frequency_cm-1": 458, "symmetry": "A (∥ b)", "relative_intensity": 5, "raman_active": true, "kinetic_energy": "O 93%"}, {"frequency_cm-1": 465, "symmetry": "A (∥ b)", "relative_intensity": 25, "raman_active": true, "kinetic_energy": "O 90%"}, {"frequency_cm-1": 467, "symmetry": "B (⊥ b)", "relative_intensity": 4, "raman_active": true, "kinetic_energy": "O 90%"}, {"frequency_cm-1": 473, "symmetry": "B (⊥ b)", "relative_intensity": 2, "raman_active": true, "kinetic_energy": "O 88%", "motion": "bends PO₄ groups"}, {"frequency_cm-1": 485, "symmetry": "A (∥ b)", "relative_intensity": 0, "raman_active": true, "kinetic_energy": "O 89%"}, {"frequency_cm-1": 489, "symmetry": "B (⊥ b)", "relative_intensity": 29, "raman_active": true, "kinetic_energy": "O 82%"}, {"frequency_cm-1": 497, "symmetry": "A (∥ b)", "relative_intensity": 32, "raman_active": true, "kinetic_energy": "O 88%"}, {"frequency_cm-1": 503, "symmetry": "B (⊥ b)", "relative_intensity": 4, "raman_active": true, "kinetic_energy": "O 80%"}, {"frequency_cm-1": 546, "symmetry": "A (∥ b)", "relative_intensity": 0, "raman_active": true, "kinetic_energy": "O 76%, P 23%", "motion": "bends PO₄ groups"}, {"frequency_cm-1": 548, "symmetry": "A (∥ b)", "relative_intensity": 1, "raman_active": true, "kinetic_energy": "O 76%, P 24%", "motion": "bends PO₄ groups"}, {"frequency_cm-1": 549, "symmetry": "B (⊥ b)", "relative_intensity": 25, "raman_active": true, "kinetic_energy": "O 76%, P 23%", "motion": "bends PO₄ groups"}, {"frequency_cm-1": 550, "symmetry": "B (⊥ b)", "relative_intensity": 6, "raman_active": true, "kinetic_energy": "O 77%, P 22%", "motion": "bends PO₄ groups"}, {"frequency_cm-1": 556, "symmetry": "A (∥ b)", "relative_intensity": 8, "raman_active": true, "kinetic_energy": "O 77%, P 22%", "motion": "bends PO₄ groups"}, {"frequency_cm-1": 557, "symmetry": "B (⊥ b)", "relative_intensity": 0, "raman_active": true, "kinetic_energy": "O 76%, P 22%", "motion": "bends PO₄ groups"}, {"frequency_cm-1": 559, "symmetry": "A (∥ b)", "relative_intensity": 3, "raman_active": true, "kinetic_energy": "O 75%, P 23%", "motion": "bends PO₄ groups"}, {"frequency_cm-1": 562, "symmetry": "A (∥ b)", "relative_intensity": 5, "raman_active": true, "kinetic_energy": "O 76%, P 23%", "motion": "bends PO₄ groups"}, {"frequency_cm-1": 567, "symmetry": "B (⊥ b)", "relative_intensity": 0, "raman_active": true, "kinetic_energy": "O 79%, P 18%", "motion": "bends PO₄ groups"}, {"frequency_cm-1": 572, "symmetry": "B (⊥ b)", "relative_intensity": 9, "raman_active": true, "kinetic_energy": "O 73%, P 24%", "motion": "bends PO₄ groups"}, {"frequency_cm-1": 574, "symmetry": "A (∥ b)", "relative_intensity": 0, "raman_active": true, "kinetic_energy": "O 74%, P 24%", "motion": "bends PO₄ groups"}, {"frequency_cm-1": 574, "symmetry": "B (⊥ b)", "relative_intensity": 0, "raman_active": true, "kinetic_energy": "O 76%, P 21%", "motion": "bends PO₄ groups"}, {"frequency_cm-1": 582, "symmetry": "A (∥ b)", "relative_intensity": 0, "raman_active": true, "kinetic_energy": "O 76%, P 22%", "motion": "bends PO₄ groups"}, {"frequency_cm-1": 585, "symmetry": "B (⊥ b)", "relative_intensity": 7, "raman_active": true, "kinetic_energy": "O 77%, P 21%", "motion": "bends PO₄ groups"}, {"frequency_cm-1": 586, "symmetry": "B (⊥ b)", "relative_intensity": 0, "raman_active": true, "kinetic_energy": "O 79%, P 18%", "motion": "bends PO₄ groups"}, {"frequency_cm-1": 589, "symmetry": "A (∥ b)", "relative_intensity": 0, "raman_active": true, "kinetic_energy": "O 79%, P 20%", "motion": "bends PO₄ groups"}, {"frequency_cm-1": 591, "symmetry": "A (∥ b)", "relative_intensity": 0, "raman_active": true, "kinetic_energy": "O 77%, P 21%", "motion": "bends PO₄ groups"}, {"frequency_cm-1": 593, "symmetry": "B (⊥ b)", "relative_intensity": 1, "raman_active": true, "kinetic_energy": "O 78%, P 21%", "motion": "bends PO₄ groups"}, {"frequency_cm-1": 599, "symmetry": "B (⊥ b)", "relative_intensity": 1, "raman_active": true, "kinetic_energy": "O 77%, P 22%", "motion": "bends PO₄ groups"}, {"frequency_cm-1": 601, "symmetry": "A (∥ b)", "relative_intensity": 0, "raman_active": true, "kinetic_energy": "O 76%, P 22%", "motion": "bends PO₄ groups"}, {"frequency_cm-1": 609, "symmetry": "A (∥ b)", "relative_intensity": 3, "raman_active": true, "kinetic_energy": "O 76%, P 23%", "motion": "bends PO₄ groups"}, {"frequency_cm-1": 612, "symmetry": "B (⊥ b)", "relative_intensity": 11, "raman_active": true, "kinetic_energy": "O 76%, P 22%", "motion": "bends PO₄ groups"}, {"frequency_cm-1": 617, "symmetry": "A (∥ b)", "relative_intensity": 1, "raman_active": true, "kinetic_energy": "O 78%, P 20%", "motion": "bends PO₄ groups"}, {"frequency_cm-1": 619, "symmetry": "B (⊥ b)", "relative_intensity": 0, "raman_active": true, "kinetic_energy": "O 78%, P 19%", "motion": "bends PO₄ groups"}, {"frequency_cm-1": 932, "symmetry": "A (∥ b)", "relative_intensity": 3, "raman_active": true, "kinetic_energy": "O 96%", "motion": "stretches P–O symmetrically"}, {"frequency_cm-1": 933, "symmetry": "B (⊥ b)", "relative_intensity": 3, "raman_active": true, "kinetic_energy": "O 97%", "motion": "stretches P–O symmetrically"}, {"frequency_cm-1": 939, "symmetry": "A (∥ b)", "relative_intensity": 7, "raman_active": true, "kinetic_energy": "O 94%", "motion": "stretches P–O"}, {"frequency_cm-1": 939, "symmetry": "B (⊥ b)", "relative_intensity": 0, "raman_active": true, "kinetic_energy": "O 93%", "motion": "stretches P–O"}, {"frequency_cm-1": 950, "symmetry": "B (⊥ b)", "relative_intensity": 2, "raman_active": true, "kinetic_energy": "O 97%", "motion": "stretches P–O symmetrically"}, {"frequency_cm-1": 950, "symmetry": "A (∥ b)", "relative_intensity": 7, "raman_active": true, "kinetic_energy": "O 98%", "motion": "stretches P–O symmetrically"}, {"frequency_cm-1": 957, "symmetry": "A (∥ b)", "relative_intensity": 6, "raman_active": true, "kinetic_energy": "O 95%", "motion": "stretches P–O"}, {"frequency_cm-1": 958, "symmetry": "B (⊥ b)", "relative_intensity": 2, "raman_active": true, "kinetic_energy": "O 95%", "motion": "stretches P–O"}, {"frequency_cm-1": 977, "symmetry": "A (∥ b)", "relative_intensity": 88, "raman_active": true, "kinetic_energy": "O 59%, P 40%", "motion": "stretches P–O antisymmetrically"}, {"frequency_cm-1": 986, "symmetry": "B (⊥ b)", "relative_intensity": 18, "raman_active": true, "kinetic_energy": "O 60%, P 39%", "motion": "stretches P–O antisymmetrically"}, {"frequency_cm-1": 998, "symmetry": "A (∥ b)", "relative_intensity": 20, "raman_active": true, "kinetic_energy": "O 60%, P 40%", "motion": "stretches P–O antisymmetrically"}, {"frequency_cm-1": 1001, "symmetry": "B (⊥ b)", "relative_intensity": 100, "raman_active": true, "kinetic_energy": "O 61%, P 38%", "motion": "stretches P–O antisymmetrically"}, {"frequency_cm-1": 1003, "symmetry": "A (∥ b)", "relative_intensity": 19, "raman_active": true, "kinetic_energy": "O 60%, P 40%", "motion": "stretches P–O antisymmetrically"}, {"frequency_cm-1": 1010, "symmetry": "B (⊥ b)", "relative_intensity": 59, "raman_active": true, "kinetic_energy": "O 58%, P 42%", "motion": "stretches P–O antisymmetrically"}, {"frequency_cm-1": 1018, "symmetry": "B (⊥ b)", "relative_intensity": 30, "raman_active": true, "kinetic_energy": "O 59%, P 41%", "motion": "stretches P–O antisymmetrically"}, {"frequency_cm-1": 1020, "symmetry": "A (∥ b)", "relative_intensity": 8, "raman_active": true, "kinetic_energy": "O 58%, P 41%", "motion": "stretches P–O antisymmetrically"}, {"frequency_cm-1": 1028, "symmetry": "A (∥ b)", "relative_intensity": 13, "raman_active": true, "kinetic_energy": "O 60%, P 40%", "motion": "stretches P–O antisymmetrically"}, {"frequency_cm-1": 1036, "symmetry": "B (⊥ b)", "relative_intensity": 67, "raman_active": true, "kinetic_energy": "O 58%, P 42%", "motion": "stretches P–O antisymmetrically"}, {"frequency_cm-1": 1042, "symmetry": "A (∥ b)", "relative_intensity": 19, "raman_active": true, "kinetic_energy": "O 57%, P 43%", "motion": "stretches P–O antisymmetrically"}, {"frequency_cm-1": 1053, "symmetry": "A (∥ b)", "relative_intensity": 21, "raman_active": true, "kinetic_energy": "O 57%, P 43%", "motion": "stretches P–O antisymmetrically"}, {"frequency_cm-1": 1053, "symmetry": "B (⊥ b)", "relative_intensity": 24, "raman_active": true, "kinetic_energy": "O 58%, P 41%", "motion": "stretches P–O antisymmetrically"}, {"frequency_cm-1": 1056, "symmetry": "B (⊥ b)", "relative_intensity": 57, "raman_active": true, "kinetic_energy": "O 57%, P 43%", "motion": "stretches P–O antisymmetrically"}, {"frequency_cm-1": 1058, "symmetry": "A (∥ b)", "relative_intensity": 8, "raman_active": true, "kinetic_energy": "O 57%, P 43%", "motion": "stretches P–O antisymmetrically"}, {"frequency_cm-1": 1059, "symmetry": "B (⊥ b)", "relative_intensity": 41, "raman_active": true, "kinetic_energy": "O 57%, P 43%", "motion": "stretches P–O antisymmetrically"}, {"frequency_cm-1": 1078, "symmetry": "A (∥ b)", "relative_intensity": 1, "raman_active": true, "kinetic_energy": "O 57%, P 42%", "motion": "stretches P–O antisymmetrically"}, {"frequency_cm-1": 1079, "symmetry": "B (⊥ b)", "relative_intensity": 96, "raman_active": true, "kinetic_energy": "O 57%, P 43%", "motion": "stretches P–O antisymmetrically"}, {"frequency_cm-1": 1087, "symmetry": "A (∥ b)", "relative_intensity": 2, "raman_active": true, "kinetic_energy": "O 58%, P 41%", "motion": "stretches P–O antisymmetrically"}, {"frequency_cm-1": 1090, "symmetry": "B (⊥ b)", "relative_intensity": 9, "raman_active": true, "kinetic_energy": "O 58%, P 42%", "motion": "stretches P–O antisymmetrically"}, {"frequency_cm-1": 1101, "symmetry": "A (∥ b)", "relative_intensity": 22, "raman_active": true, "kinetic_energy": "O 57%, P 42%", "motion": "stretches P–O antisymmetrically"}, {"frequency_cm-1": 1109, "symmetry": "B (⊥ b)", "relative_intensity": 3, "raman_active": true, "kinetic_energy": "O 58%, P 41%", "motion": "stretches P–O antisymmetrically"}, {"frequency_cm-1": 1122, "symmetry": "A (∥ b)", "relative_intensity": 0, "raman_active": true, "kinetic_energy": "O 57%, P 43%", "motion": "stretches P–O antisymmetrically"}, {"frequency_cm-1": 1133, "symmetry": "B (⊥ b)", "relative_intensity": 3, "raman_active": true, "kinetic_energy": "O 57%, P 43%", "motion": "stretches P–O antisymmetrically"}]}, "ground_state": {"method": "r²SCAN", "program": "dft", "energy_above_hull_meV_per_atom": 0, "magnetic_order": "none"}, "notes_on_the_results": {"notes": ["The second strongest line, at 1079 cm⁻¹, is 96% as strong as the strongest, so a small error could make them change places.", "The Born charges, as means over directions and each element's atoms, are 2.40 for Ca, 3.27 for P and −1.79 for O. A line's dipole needn't follow from the mean Born charges, since their principal values run from −2.60 to −1.22 for O."]}, "run_times": {"this_property": ["r²SCAN DFPT Γ-point phonons, permittivity and Born charges with their ground state (60 atoms, 12 k-points, further k-points of its own for the field's response): 6.9 min on 16 vCPUs (AMD EPYC)."]}}